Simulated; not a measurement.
{"formula": "CuIn2SbO6", "space_group": "R3", "property": "optical response and colour of a metal", "method": {"name": "r²SCAN", "program": "dft", "known_error": "In our tests on 21 metals, its reflectance near 633 nm missed the measured one by 4 percentage points in the median, but by 19 to 28 in copper, TiN and AuAl₂, and in an earlier test by 38 in VN."}, "notes": ["The spectrum is that of independent particles, without local fields or spin–orbit coupling. The free electrons' damping isn't calculated, but taken as 0.1 eV. The transitions between bands are smeared by 0.1 eV, and their lifetimes, which would smooth peaks and dips, are left out.", "A reflectance is a flat surface's at normal incidence, and the colour is that of its mirror reflection in daylight. They and ε are means over polarisations. The film is free-standing and has that mean ε, and the sunlight is AM1.5G. The sphere is far smaller than the wavelength, and a value for a range is a mean over photon energy.", "Correlation, which makes the electrons of a narrow d band heavier, is left out, so the real plasma energies are probably lower.", "The remaining notes are on the crystal's structure and ground state.", "r²SCAN binds monovalent Cu in oxides too weakly against divalent Cu and the metal, by about 0.1 eV for each Cu atom in our test against measurement. So it makes Cu₂O unstable against CuO and Cu, though the real one is stable.", "r²SCAN puts Cu's and Ag's filled d levels too high, so such a compound's gap is typically 0.8 to 1.5 eV too narrow, and can close."], "caution": "Some of these results are doubtful; see the notes after them.", "values": {"unscreened_plasma_energy_of_free_electrons_eV": null, "polarisation_of_plasmon_and_onset": "none, as they are those of the mean ε", "lowest_plasmon_eV": null, "interband_onset_eV": null, "reflectance_percent": {"450 nm": 12, "550 nm": 11, "633 nm": 11, "650 nm": 11}, "permittivity_at_633_nm": {"ε1": 3.7, "ε2": 0.8}, "interband_ε2": {"0.5 eV": 7.7, "0.75 eV": 2.6, "1 eV": 1.9, "1.25 eV": 1.6, "1.5 eV": 1.2, "2 eV": 0.78, "3 eV": 0.46, "5 eV": 1.9}, "colour_CIELAB": {"L*": 40, "a*": 0, "b*": -2, "C*": 2}, "sunlight_absorbed_by_an_opaque_piece_percent": 88, "daylight_through_a_10_nm_film_percent": 90, "width_of_hyperbolic_range_eV": 0.0, "absorption_of_a_small_sphere_in_water_um2_per_um3": {"400 to 700 nm": 3.0, "700 to 1350 nm": 4.1}, "mean_interband_ε2_from_800_to_2500_nm": 2.4}, "structure": {"cell": {"a": 5.434, "c": 14.708}, "sites": [["Cu", "3a", 0, 0, 0], ["In", "3a", 0, 0, 0.2318], ["In", "3a", 0, 0, 0.7456], ["Sb", "3a", 0, 0, 0.4368], ["O", "9b", 0.0073, 0.3579, 0.168], ["O", "9b", 0.0104, 0.7209, 0.3459]], "relaxed_in": "r²SCAN", "starting_structure": "a calculated one from the Alexandria database"}, "ground_state": {"method": "r²SCAN", "program": "dft", "energy_above_hull_meV_per_atom": 92, "magnetic_order": "none"}, "notes_on_the_results": {"notes": ["In this method it is a semimetal, whose few free carriers depend on how the Fermi level is smeared. Their plasma energy comes out about 0.5 eV (0.5 across c and 0.4 along c), which is too rough to count as a value, and the plasmon gets none either.", "The mean ε₂ of the transitions between bands is already over 1 at 0.3 eV, the lowest energy that is looked at, so no onset is given. But it falls under 1 higher up. Counting only energies below 5 eV, it stays there longest from 1.69 eV, and that stretch ends at 3.73 eV.", "Between 0.5 and 5 eV, a small sphere of it in water absorbs with its most prominent peak at 0.61 eV, where its cross-section for each volume is 7.6 μm² per μm³ and ε is 0.15 + 5.0i for the polarisation that absorbs most. By 5 eV that cross-section has risen further, to 15. The sphere's plasmon needs ε₁ near −3.5 and a small ε₂.", "From 0.48 eV to 0.59 eV, ε₁ is negative for one polarisation and positive for another. But to count as hyperbolic it has to be larger in size than ε₂ in both, and no such range is 0.05 eV wide. Within that stretch it comes nearest at 0.52 eV, where ε is −0.58 + 8.0i across c and 1.0 + 4.9i along c.", "The remaining notes are on the crystal's structure and ground state.", "Spin–orbit coupling takes the ground state's density of states at the Fermi level from 0.13 to 0.00 per eV per atom."]}, "run_times": {"this_property": ["r²SCAN single point with independent-particle optics (10 atoms, 448 k-points, 90 bands, k·p interpolation between the k-points): 1.7 min on 4 vCPUs (AMD EPYC)."]}}